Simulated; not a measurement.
{"formula": "KHF2", "space_group": "I4/mcm", "property": "the optical frequencies, with the atoms that move in each", "method": {"name": "lattice dynamics at Γ, starting from the crystal as relaxed in revPBE+D3", "program": "our DFT code", "run_in": "revPBE+D3", "as_run": ["Our DFT code calculated the vibrations at Γ by perturbation theory in revPBE+D3, for the relaxed crystal."], "in_general": "The harmonic frequencies at the zone centre of the primitive cell are calculated in the ground state's own method and magnetic order, for a metal or an insulator. They leave out the longitudinal shift, anharmonicity and the rest of the zone, so they can't show that a crystal is stable. Against 15 or more crystals' measurements, r²SCAN's and HSE06's highest frequency was typically 2 or 3% off, more if soft. Our DFT code gives the force constants, or VASP the forces on displaced atoms, from which our own scripts take them. The scripts impose the crystal's symmetry and the acoustic sum rule, and find the modes."}, "notes": ["Our DFT code calculated the vibrations at Γ by perturbation theory in revPBE+D3, for the relaxed crystal."], "structure": {"cell": {"a": 5.752, "c": 6.931}, "sites": [["K", "4a", 0, 0, 0.25], ["H", "4d", 0, 0.5, 0], ["F", "8h", 0.1412, 0.6412, 0]], "relaxed_in": "revPBE+D3", "starting_structure": "a measured one from the Crystallography Open Database"}, "values": {"lowest_optical_vibration_at_Γ_in_cm⁻¹": 97, "highest_vibration_at_Γ_without_the_longitudinal_shift_in_cm⁻¹": 1408}, "notes_on_the_results": {"notes": ["Optical vibrations at Γ in cm⁻¹, each with the element that has the largest share of its kinetic energy: 97 (×2, 57% K), 106 (97% F), 126 (×2, 59% F), 132 (100% F), 134 (×2, 57% F), 140 (50% K), 145 (70% K), 171 (×2, 88% F), 188 (70% F), 623 (100% F), 631 (100% F), 1218 (×2, 98% H), 1224 (98% H), 1267 (97% H), 1408 (×2, 98% H). In a polar crystal these are the transverse frequencies.", "Each element's frequency in cm⁻¹, if one of its atoms moved in every primitive cell, all in step, with the other atoms held, as a root mean square over sites and directions: K 116, H 1278 and F 315. The root mean square of all the frequencies at Γ, with the three acoustic ones as zero, is 679 cm⁻¹."]}, "run_times": {"this_calculation": ["Our DFT code, revPBE+D3 DFPT Γ-point phonons with their ground state (8 atoms, 72 k-points): 20 s on 4 vCPUs (Intel Xeon)."]}}